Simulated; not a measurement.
{"formula": "Li2TlInCl6", "space_group": "R-3", "property": "spin–orbit splittings at the band edges", "method": {"name": "r²SCAN with spin–orbit coupling", "program": "dft", "known_error": "In our tests on 11 semiconductors with no atom heavier than tellurium, r²SCAN's split-off energies were typically 5% under the measured ones (in Carrier and Wei, arXiv:cond-mat/0403409), while its gaps are usually too narrow, and its spin splittings have had only one test against measurement (Sakano et al., arXiv:1205.3005)."}, "notes": ["The bands, and so the gap, were made self-consistent with spin–orbit coupling, with no atom moved.", "The crystal has an inversion, which with time reversal keeps every level twofold, so no band's spins are split.", "Coordinates of k are in the reciprocal axes of the conventional cell.", "The remaining notes are on the crystal's structure and ground state.", "Without spin–orbit coupling, the gap in r²SCAN+rVV10 of a halide of Tl or Pb is typically about 10% too narrow."], "values": {"r²SCAN_gap_without_the_coupling_eV": 3.94, "r²SCAN_gap_with_the_coupling_eV": 3.87, "valence_top_at": "zone-boundary point k = (0, 0.5, 1)", "conduction_bottom_at": "zone-boundary point k = (0, 0, 1.5)", "valence_spin_splitting_meV": 0, "valence_spin_splitting_coefficient_α_eV_Å": 0, "conduction_spin_splitting_meV": 0, "conduction_spin_splitting_coefficient_α_eV_Å": 0}, "structure": {"cell": {"a": 6.372, "c": 22.523}, "sites": [["Li", "6c", 0, 0, 0.1702], ["Tl", "3a", 0, 0, 0], ["In", "3b", 0, 0, 0.5], ["Cl", "18f", -0.0029, 0.327, 0.5626]], "relaxed_in": "r²SCAN+rVV10", "starting_structure": "a calculated one from the Alexandria database"}, "ground_state": {"method": "r²SCAN+rVV10", "program": "dft", "energy_above_hull_meV_per_atom": 20, "magnetic_order": "none"}, "notes_on_the_results": {"notes": ["Without the coupling, neither edge is a threefold level that lies clear of the other bands, so no split-off energy is given."]}, "run_times": {"this_property": ["r²SCAN single point, 2 runs (10 atoms): 9 s (36 k-points) and 12 s (196 k-points) on 4 vCPUs (Intel Xeon).", "r²SCAN single point with band energies, 2 runs (10 atoms, 36 k-points): 11 s (bands at 33 k-points) and 12 s (bands at 64 k-points) on 4 vCPUs.", "r²SCAN+SOC single point with band energies (10 atoms, 36 k-points, with a search for the band edges over many further k-points): 5 s on 16 vCPUs (AMD EPYC).", "Together these used 4.3 vCPU-minutes."]}}